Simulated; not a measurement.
{"formula": "Li4Bi2O5", "space_group": "P-1", "property": "band gap", "method": {"name": "HSE06, without phonons or spin–orbit coupling, but for the values that name the coupling", "program": "dft", "known_error": "In our tests on 150 semiconductors to which it gave 1 to 4 eV, HSE06 missed the measured gap by 0.3 eV on average, and was up to about 1 eV too narrow in ionic ones."}, "notes": ["HSE06's band edges were sought on its k-mesh, at points where the ground state's bands lie at or near their edges, and where its own levels pointed to a narrower gap. So a place that symmetry doesn't fix is usually taken from those bands, and is only rough.", "The change that spin–orbit coupling makes to the gap is from HSE06 made self-consistent with it.", "In our tests on 16 gaps under 4 eV, HSE06 with the coupling was 0.2 eV narrower than measured on average, and it can be 1 eV narrower in an ionic crystal.", "Coordinates of k are in the reciprocal axes of the conventional cell."], "structure": {"cell": {"a": 5.513, "b": 7.564, "c": 7.704, "alpha": 89.79, "beta": 70.53, "gamma": 70.8}, "sites": [["Li", "2i", 0.1257, 0.171, 0.1703], ["Li", "2i", 0.134, 0.8192, 0.4676], ["Li", "2i", 0.1608, 0.4967, 0.8498], ["Li", "2i", 0.2718, 0.752, 0.0863], ["Bi", "2i", 0.3255, 0.0845, 0.7496], ["Bi", "2i", 0.3472, 0.3853, 0.3804], ["O", "2i", 0.0267, 0.0104, 0.6888], ["O", "2i", 0.033, 0.6069, 0.6361], ["O", "2i", 0.0369, 0.2855, 0.9633], ["O", "2i", 0.4298, 0.6065, 0.2525], ["O", "2i", 0.4797, 0.8451, 0.8764]], "relaxed_in": "r²SCAN", "starting_structure": "a calculated one from the Alexandria database"}, "values": {"band_gap_eV": 3.55, "gap_type": "indirect", "valence_top_at": "near k = (0.49, 0.14, 0.29)", "conduction_bottom_at": "near k = (0.27, 0.1, 0.16)", "least_direct_gap_eV": 3.59, "least_direct_gap_at": "near k = (0.4, 0.14, 0.24)", "band_gap_with_spin_orbit_eV": 3.47, "gap_type_with_spin_orbit": "indirect, but nearly direct", "least_direct_gap_with_spin_orbit_eV": 3.49}, "ground_state": {"method": "r²SCAN", "program": "dft", "energy_above_hull_meV_per_atom": 29, "band_gap_eV": 2.95, "band_gap_with_spin_orbit_eV": 2.86, "magnetic_order": "none"}, "notes_on_the_results": {"notes": ["At their nearest, the two edges' k-points lie 0.26 Å⁻¹ apart."]}, "run_times": {"this_property": ["HSE06 single point with band energies, 2 runs (22 atoms): 10 s (18 k-points, bands at 3 k-points) and 58 s (36 k-points, bands at 9 k-points) on 16 vCPUs.", "HSE06+SOC single point with band energies (22 atoms, 18 k-points, bands at 3 k-points): 3.9 min on 16 vCPUs (Intel Xeon).", "Together these used 80 vCPU-minutes."]}}